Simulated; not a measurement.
{"formula": "AgTa4Te8", "space_group": "R-3m", "property": "electric field gradients and quadrupole couplings", "method": {"name": "r²SCAN+rVV10", "program": "dft", "known_error": "In our tests on 74 crystals, 83 quadrupole couplings of various elements lay typically 10% from the measured ones, and within 25% four times in five, though small ones can be far off."}, "notes": ["The gradients are for atoms at rest. Vzz is the tensor's principal value of largest size. A coupling is the size of eQVzz/h, for the isotope's tabulated quadrupole moment Q (Stone, IAEA, INDC(NDS)-0833, 2021). A site's number counts its element's sites in the structure's order.", "Spin–orbit coupling is left out, which can move the gradients at and beside Ta and Te. In our tests it moved some heavy elements' by next to nothing, and Bi's in Bi₂Se₃ by over half."], "caution": "Some of these results are doubtful; see the notes after them.", "structure": {"cell": {"a": 7.37, "c": 22.988}, "sites": [["Ag", "3a", 0, 0, 0], ["Ta", "3b", 0, 0, 0.5], ["Ta", "9d", 0.5, 0, 0.5], ["Te", "6c", 0, 0, 0.2459], ["Te", "18h", 0.1665, 0.8335, 0.088]], "relaxed_in": "r²SCAN+rVV10", "starting_structure": "a calculated one from the Alexandria database"}, "values": {"sites": {"Ag": {"Vzz_1e21_V_per_m2": -0.44, "asymmetry": 0.0}, "Ta1": {"Vzz_1e21_V_per_m2": -14.8, "asymmetry": 0.0, "Vzz_axis": "along c", "isotope": "181Ta", "quadrupole_coupling_size_MHz": 1133, "highest_NQR_line_MHz": 243}, "Ta2": {"Vzz_1e21_V_per_m2": -21.6, "asymmetry": 0.08, "Vzz_axis": "along c", "isotope": "181Ta", "quadrupole_coupling_size_MHz": 1658, "highest_NQR_line_MHz": 355}, "Te1": {"Vzz_1e21_V_per_m2": -10.2, "asymmetry": 0.0}, "Te2": {"Vzz_1e21_V_per_m2": -6.88, "asymmetry": 0.44}}}, "ground_state": {"method": "r²SCAN+rVV10", "program": "dft", "energy_above_hull_meV_per_atom": 114, "magnetic_order": "none"}, "notes_on_the_results": {"notes": ["By Löwdin's projections, Ta1's d orbitals hold 4.13 electrons, and dxy + dx²−y² − (dxz + dyz)/2 − dz² is −0.14, with z along the axis of Vzz; Ta2's d orbitals hold 4.12 electrons, and dxy + dx²−y² − (dxz + dyz)/2 − dz² is −0.22, with z along the axis of Vzz. These counts move charge from anions to cations, so they compare only between sites with like neighbours, and to about 0.03 electron. A positive imbalance makes Vzz more positive, but uneven p orbitals, which aren't counted, often outweigh it.", "At Ag, Te1 and Te2, a coarser mesh of k-points may change the gradient by up to a quarter, or by 0.04 × 10²¹ V/m² where it is small."]}, "run_times": {"this_property": ["r²SCAN+rVV10 single point with electric field gradients, 2 runs (13 atoms): 16 s (245 k-points) and 28 s (675 k-points) on 16 vCPUs (Intel Xeon).", "r²SCAN+rVV10 single point (13 atoms, 245 k-points): 20 s on 16 vCPUs (Intel Xeon).", "Together these used 17 vCPU-minutes."]}}